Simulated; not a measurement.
{"formula": "Y3CuSiSe7", "space_group": "P6_3", "property": "piezoelectric response", "method": {"name": "r²SCAN, from the Berry phases and stresses of strained cells, the Born charges and the vibrations at Γ, at 0 K", "program": "dft", "known_error": "In our tests of r²SCAN on three crystals like wurtzite, d₃₃ was 2 to 20% from the measured one, and a soft crystal's coefficients, or those whose electrons' and atoms' parts largely cancel, can be much further off."}, "notes": ["The coefficients are the independent ones of one domain, in Voigt's notation, with x along a and y in the plane of a and b. e is for a held strain, and d for a free crystal.", "The remaining notes are on the crystal's structure and ground state.", "r²SCAN puts Cu's and Ag's filled d levels too high, so such a compound's gap is typically 0.6 to 1.1 eV too narrow, and can close."], "structure": {"cell": {"a": 10.311, "c": 6.033}, "sites": [["Y", "6c", 0.1344, 0.3565, 0], ["Cu", "2a", 0, 0, 0.4474], ["Si", "2b", "1/3", "2/3", 0.5906], ["Se", "2b", "1/3", "2/3", 0.2169], ["Se", "6c", 0.1002, 0.26, 0.4642], ["Se", "6c", 0.1013, 0.5784, 0.7429]], "relaxed_in": "r²SCAN", "starting_structure": "a calculated one from the Materials Project"}, "values": {"largest_longitudinal_e_C_per_m2": 1.57, "largest_longitudinal_d_pC_per_N": 48.7, "largest_shear_d_pC_per_N": 53.3, "size_of_hydrostatic_d_pC_per_N": 13.0, "largest_longitudinal_g_mV_m_per_N": 199, "largest_thickness_coupling_k2_percent": 19.3, "largest_shear_thickness_coupling_k2_percent": 21.7, "largest_clamped_film_e31f_C_per_m2": 1.49, "largest_harvesting_figure_GPa": 11.5, "e_C_per_m2": {"e14": -0.08, "e15": -0.31, "e31": -0.39, "e33": 1.57}, "d_pC_per_N": {"d14": -2.3, "d15": -9.7, "d31": -17.9, "d33": 48.7}, "elastic_constants_GPa": {"C11": 111, "C12": 38.0, "C13": 46.6, "C33": 66.4, "C44": 32.4}}, "ground_state": {"method": "r²SCAN", "program": "dft", "energy_above_hull_meV_per_atom": 0, "magnetic_order": "none"}, "notes_on_the_results": {"notes": ["The longitudinal e is largest in size along c, at +1.57 C/m². Of that, +0.13 comes from the electrons with the atoms held, and +1.44 from the atoms' shifts, to which the vibration at 133 cm⁻¹ (60% Y and 33% Se, by kinetic energy) gives +0.78.", "A plate's most nearly longitudinal thickness vibration has a coupling k² of up to 19.3%, with the plate's normal along c. Along it, the static permittivity with the cell held is 17.5, and the stiffness against stretching is 66 GPa. A shear thickness vibration's k² is up to 21.7%, with the normal along any direction 32° from c. Its motion is along (x, y, z) = (0.75, −0.03, −0.66) if the normal lies between x and z, with an e of 0.92 C/m² in size and a stiffness at zero field of 20.2 GPa. The static permittivity along that normal is 17.0.", "In a film that its substrate holds in the plane, the transverse coefficient e₃₁,f, which is the charge on its faces for a stretch in the plane, is up to 1.49 C/m² in size, with the film's normal along c. With that normal, e₃₁,f is −1.49 C/m² for any stretch in the plane. Of the −1.49, −0.13 comes from the electrons with the atoms held, and −1.36 from the atoms' shifts, to which the vibration at 133 cm⁻¹ (60% Y and 33% Se, by kinetic energy) gives −0.73. The harvesting figure e₃₁,f²/ε is up to 11.5 GPa, with the normal along c, where the film's relative permittivity is 21.7.", "In size, the largest longitudinal d is 48.7 pC/N, along c. The largest voltage coefficient g of a plate with electrodes on its faces, which is d over the free crystal's permittivity, both along its normal, is 199 mV m/N, along c. The largest shear coefficient of any cut is 53.3 pC/N in size, with the field along any direction 34° from c, and the shear in a plane that contains the field. The hydrostatic coefficient, which is the polarisation that an equal pressure on all sides gives, is 13.0 pC/N in size. For a field along the polar axis, in whichever sense gives the larger result, the least of the three principal strain coefficients is −17.9 pC/N."]}, "run_times": {"this_property": ["r²SCAN DFPT Γ-point phonons, permittivity and Born charges with their ground state (24 atoms, 45 k-points, further k-points of its own for the field's response): 3.4 min on 16 vCPUs (AMD EPYC).", "r²SCAN single point with Berry-phase polarisation, 3 runs (24 atoms, 36 k-points): 3.0 to 4.1 min each on 4 vCPUs (AMD EPYC), summing to 11 min.", "r²SCAN single point with Berry-phase polarisation, 2 runs (24 atoms, 36 k-points): 2.0 to 2.1 min each on 16 vCPUs (AMD EPYC).", "Together these used 2.8 vCPU-hours."]}}